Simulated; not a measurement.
{"formula": "ZnAs2", "space_group": "P2_1/c", "property": "vacancy", "of": {"defect": "Zn vacancy", "site": ["Zn", "4e", 0.0817, 0.2493, 0.3946], "charge": 0}, "method": {"name": "r²SCAN supercell, relaxed in a fixed cell", "program": "dft", "known_error": "In 25 pure metals the vacancy's energy was 0.3 eV from the measured one on average and up to 1.1 eV off, and five vacancies other than O's in compounds with a gap were 0.2 to 1.1 eV too low; no alloy or metallic compound was checked, and of magnetic compounds only two oxides, whose O vacancies were 0.3 and 0.9 eV too high."}, "notes": ["It is in a supercell of 72 atoms that repeats every 11.1 Å.", "In the compound the chemical potential of Zn is at most its element's, and wherever it is lower, the vacancy costs less by as much.", "This functional tends to spread holes that may really be localised, with a distortion and a deep level, and no starting structure was made to localise a single one.", "Only the neutral defect was calculated, though in a crystal with a gap a charged one may cost less.", "An element's sites are numbered in the order in which the structure lists them."], "values": {"formation_energy_with_its_atom_put_in_its_element_eV": 1.95, "the_same_with_no_atom_moved_eV": 2.45, "element_as": "hcp Zn (space group P6_3/mmc)", "change_of_net_moment_muB": 0.0}, "structure": {"cell": {"a": 9.274, "b": 7.69, "c": 8.015, "beta": 102.48}, "sites": [["Zn", "4e", 0.0817, 0.2493, 0.3946], ["Zn", "4e", 0.3888, 0.6002, 0.2232], ["As", "4e", 0.067, 0.7442, 0.8924], ["As", "4e", 0.2377, 0.5127, 0.4329], ["As", "4e", 0.2434, 0.5082, 0.9364], ["As", "4e", 0.3852, 0.5759, 0.7194]], "relaxed_in": "r²SCAN", "starting_structure": "a measured one from the Crystallography Open Database"}, "ground_state": {"method": "r²SCAN", "program": "dft", "energy_above_hull_meV_per_atom": 0, "magnetic_order": "none"}, "notes_on_the_results": {"notes": ["Of the sites that DFT relaxed, the cheapest is Zn1.", "Relaxing moves the nearest atoms: 4 As by 0.14 to 0.29 Å inwards. The only distance that shortens by 0.4 Å or more, to under 3.6 Å, is As–As, from 4.01 to 3.35 Å.", "The crystal's gap in r²SCAN is 0.52 eV, and the vacancy leaves 2.0 holes in the valence band or near it. Electrons or holes crowd the band of so small a cell, and an estimate of that, 0.07 eV, has been taken off the energy.", "A learned potential (PET-OMat) gave DFT its first guesses, and found no other low minimum by pushing the atoms around this vacancy. From the undistorted crystal, DFT reached the same energy. Eight further starting structures for DFT had a new bond between two of the vacancy's anions. Those gave no clearly lower form. Also relaxed: Zn2, 0.25 eV higher (its largest move is As's 0.22 Å).", "The remaining notes are on the crystal's structure and ground state.", "At its size, the gap in r²SCAN is typically 20 to 40% too narrow, by our tests, and can be under half the real one."]}, "run_times": {"this_property": ["The learned potential PET-OMat, relaxations of a supercell with a vacancy (71 atoms, 2 defect positions): 69 s on 16 vCPUs (AMD EPYC).", "r²SCAN relaxation in a fixed cell, 12 runs (8 k-points): from 95 s to 2.7 min (both of those: 71 atoms, 8 steps) on 16 vCPUs (AMD EPYC), summing to 26 min.", "r²SCAN single point, 26 runs: from 27 s (24 atoms, 108 k-points) to 2.7 min (71 atoms, 8 k-points, spin-polarised) on 16 vCPUs (AMD EPYC), summing to 49 min.", "r²SCAN single point (24 atoms, 24 k-points): 30 s on 4 vCPUs (AMD EPYC).", "Together these used 20 vCPU-hours.", "Its runs, timed or not, include those on the perfect crystal, but not any shared ones behind its element's energy."]}}